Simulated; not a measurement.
{"formula": "Mg4IrZn2", "space_group": "R-3m", "property": "relaxed structure and formation energy", "method": {"name": "r²SCAN", "program": "dft", "known_error": "On alloys and other crystals with few anions or none in our tests, it missed measured formation enthalpies by 0.05 eV per atom and volumes by 1.5% on average. Its competing phases and elements may have used any of our builds. Put on one zero, their energies agreed within 0.13 meV per atom in nine of ten, but about one magnetic run in fifty ended in another state."}, "notes": ["A learned potential took the relaxation's first steps, and DFT finished it. No distortion of lower symmetry was looked for, except any that an order of spins or orbitals brings, so the crystal may be unstable against one.", "The values with spin–orbit coupling rest on a further run, with no atom moved. All the others leave it out.", "The hull is built from a list of measured and predicted phases of these elements, in the same method. Most of those were relaxed by a learned potential and then loosely by DFT, which in a few left the potential's cell as it was.", "In our tests the cohesive energies of 22 transition metals missed by 0.4 eV per atom on average, and a compound carries its elements' errors in proportion.", "The states at the Fermi level are averaged over about 0.1 eV.", "A label such as Mg1 counts that element's sites, in the structure's order.", "The formation energy is relative to hcp Mg, fcc Ir and hcp Zn.", "Our list of phases has no other structure of this formula, so none was compared."], "values": {"formation_energy_eV_per_atom": -0.216, "energy_above_hull_meV_per_atom": 85, "cohesive_energy_eV_per_atom": 2.63, "band_gap_eV": 0.0, "states_at_fermi_level_per_eV_per_atom": 0.24, "unenhanced_sommerfeld_coefficient_mJ_per_K2_per_mol_of_atoms": 0.56, "density_g_per_cm3": 5.59, "volume_Å3_per_atom": 17.83, "magnetic_order": "none", "formation_energy_with_spin_orbit_eV_per_atom": -0.209, "band_gap_with_spin_orbit_eV": 0.0, "states_at_fermi_level_with_spin_orbit_per_eV_per_atom": 0.24, "dimensions_of_bonding": 3, "is_polar": false, "nearest_neighbours_Å": {"Mg–Zn": 2.6, "Mg–Ir": 2.73}, "neighbours": {"Mg1": "1 Ir at 2.74 Å, 4 Zn (3 at 2.78 and 1 at 2.80 Å) and 6 Mg (3 at 3.11 and 3 at 3.16 Å)", "Mg2": "4 Zn (1 at 2.60 and 3 at 2.69 Å), 3 Ir at 2.73 Å and 6 Mg at 3.16 Å", "Ir": "8 Mg (6 at 2.73 and 2 at 2.74 Å) and 6 Zn at 3.08 Å", "Zn": "8 Mg at 2.60 to 2.80 Å and 3 Ir at 3.08 Å"}, "lowest_mixture_of_other_formulas": [{"formula": "Mg2IrZn3", "space_group": "R-3m", "share_of_atoms": 0.487, "formation_energy_eV_per_atom": -0.386, "structure_is_from": "Alexandria"}, {"formula": "Mg44Ir7", "space_group": "F-43m", "share_of_atoms": 0.45, "formation_energy_eV_per_atom": -0.228, "structure_is_from": "the Materials Project"}, {"formula": "MgZn2", "space_group": "P6_3/mmc", "share_of_atoms": 0.064, "formation_energy_eV_per_atom": -0.165, "structure_is_from": "the Materials Project"}], "energy_above_that_mixture_meV_per_atom": 85}, "structure": {"cell": {"a": 4.465, "c": 21.686}, "sites": [["Mg", "6c", 0, 0, 0.1263], ["Mg", "6c", 0, 0, 0.3754], ["Ir", "3a", 0, 0, 0], ["Zn", "6c", 0, 0, 0.2554]], "relaxed_in": "r²SCAN", "before_relaxation": {"source": "a calculated one from the Alexandria database", "space_group": "R-3m", "cell": {"a": 4.509, "c": 21.801}, "sites": [["Mg", "6c", 0, 0, 0.1268], ["Mg", "6c", 0, 0, 0.3759], ["Ir", "3a", 0, 0, 0], ["Zn", "6c", 0, 0, 0.2549]]}}, "notes_on_the_results": {"notes": ["No lower state came from starting with parallel or opposed spins."]}, "run_times": {"relaxation_and_ground_state": ["The learned potential PET-MAD, first guess at the structure, which DFT may not use (7 atoms): 10 s on 4 vCPUs (AMD EPYC).", "r²SCAN single point, 7 runs: from 12 s (7 atoms, 256 k-points, light settings) to 22 s (14 atoms, 128 k-points, spin-polarised, light settings) on 4 vCPUs (Intel Xeon), summing to 2.0 min.", "r²SCAN single point, 2 runs (14 atoms, 128 k-points, spin-polarised, light settings): 6 to 15 s each on 16 vCPUs (Intel Xeon).", "r²SCAN relaxation (7 atoms, 338 k-points, 5 steps): 26 s on 4 vCPUs (Intel Xeon).", "r²SCAN relaxation (7 atoms, 864 k-points, 3 steps): 8 s on 16 vCPUs (Intel Xeon).", "r²SCAN single point with band energies (7 atoms, 392 k-points, bands at 180 k-points): 35 s on 4 vCPUs (Intel Xeon).", "r²SCAN single point with density of states (7 atoms, 196 k-points, 1,568-point k-mesh for the density of states): 21 s on 4 vCPUs (Intel Xeon).", "r²SCAN+SOC single point with density of states (7 atoms, 196 k-points, 1,568-point k-mesh for the density of states): 10 s on 16 vCPUs (AMD EPYC).", "Together these used 25 vCPU-minutes."]}}